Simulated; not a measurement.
{"formula": "GdCuOSe", "space_group": "P4/nmm", "property": "dielectric response", "method": {"name": "r²SCAN finite displacements for the vibrations and the Born charges, by forces and Berry phases, and HSE06 perturbation theory for the electronic permittivity, at 0 K, in its magnetic order", "program": "dft", "known_error": "In our tests of this method on magnetic insulators in which HSE06 gave a value, most of them with a U, the electronic permittivity was typically 5% from the measured one (12 crystals, whose mean errors reached 10%), and the static one typically 7% (15, many measured at room temperature, whose mean errors reached 21%)."}, "notes": ["Perturbation theory here doesn't take r²SCAN with spin, so the electronic permittivity is HSE06's, on the same structure.", "The indices and the reflectance, at normal incidence, hold well below the gap and above the vibrations, and the polarisability is by Clausius and Mossotti's relation. A single permittivity is a mean over directions, and the single index and the reflectance follow from the mean electronic permittivity. The principal indices are listed lowest first, and the birefringence is their spread.", "Tensors have x along a and y in the plane of a and b, and a Born tensor is that of the atom at its site's listed position, with a row for each direction of the field.", "The listed frequencies are harmonic, at Γ and transverse, with each degenerate set given once. Stability away from Γ wasn't calculated.", "The remaining notes are on the crystal's structure and ground state.", "The gap in r²SCAN is typically 20 to 30% too narrow, by our tests.", "r²SCAN can choose the wrong magnetic order, or give one to a crystal that really has none."], "values": {"static_permittivity": 18.6, "electronic_permittivity": 6.59, "ionic_permittivity": 12.0, "refractive_index": 2.57, "principal_refractive_indices": [2.451, 2.623, 2.623], "birefringence": 0.172, "reflectance_below_the_gap": 0.193, "electronic_polarisability_Å3_per_formula_unit": 10.4, "static_permittivity_tensor": [[20.6, 0, 0], [0, 20.6, 0], [0, 0, 14.5]], "electronic_permittivity_tensor": [[6.88, 0, 0], [0, 6.88, 0], [0, 0, 6.01]], "born_charges_e": [{"site": "Gd", "mean": 4.58, "tensor": [[4.55, 0, 0], [0, 4.55, 0], [0, 0, 4.62]]}, {"site": "Cu", "mean": 0.84, "tensor": [[0.97, 0, 0], [0, 0.97, 0], [0, 0, 0.59]]}, {"site": "O", "mean": -3.2, "tensor": [[-3.08, 0, 0], [0, -3.08, 0], [0, 0, -3.45]]}, {"site": "Se", "mean": -2.22, "tensor": [[-2.45, 0, 0], [0, -2.45, 0], [0, 0, -1.76]]}], "infrared_active_frequencies_cm-1": [55, 89, 111, 154, 345, 469], "permittivity_that_each_adds": [1.31, 0.8, 5.06, 1.15, 2.8, 0.88], "other_optical_frequencies_cm-1": [66, 95, 117, 156, 171, 194, 351, 504], "highest_polar_longitudinal_frequency_cm-1": 567}, "structure": {"origin_choice": 2, "cell": {"a": 3.909, "c": 8.742}, "sites": [["Gd", "2c", 0.25, 0.25, 0.3677], ["Cu", "2a", 0.75, 0.25, 0], ["O", "2b", 0.75, 0.25, 0.5], ["Se", "2c", 0.25, 0.25, 0.8215]], "relaxed_in": "r²SCAN", "starting_structure": "a calculated one from the Materials Project"}, "ground_state": {"method": "r²SCAN", "program": "dft", "energy_above_hull_meV_per_atom": 0, "magnetic_order": "antiferromagnetic"}, "notes_on_the_results": {"notes": ["Of the 12.0 that the ions add to the mean permittivity, 5.06 comes from the vibration at 111 cm⁻¹ (kinetic energy 66% Se and 29% Cu), 2.80 from that at 345 cm⁻¹ (92% O) and 1.31 from that at 55 cm⁻¹ (51% Cu and 38% Gd). The polar vibrations' mean frequency, weighted by what each adds and taken over inverse squares, is 109 cm⁻¹.", "The lowest optical vibration's kinetic energy is 51% Cu and 38% Gd, and the highest one's 100% O.", "The structure's symmetry forbids piezoelectricity.", "For comparison, the crystal was relaxed again and calculated wholly in PBEsol. Its volume there is 3.6% smaller. Its gap on the k-mesh is then 1.13 eV. That gives a mean electronic permittivity of 9.06 and a static one of 21.0, with the lowest vibration at 60 cm⁻¹. That relaxation, and any run in PBEsol with phonons or Berry phases, count in this record's times, but not in its values."]}, "run_times": {"this_property": ["r²SCAN finite-difference Γ-point phonons with their ground state (8 atoms, 100 k-points, spin-polarised): 81 s on 16 vCPUs (AMD EPYC).", "r²SCAN single point with Berry-phase polarisation, 9 runs (8 atoms, 256 k-points, spin-polarised): 27 to 47 s each on 4 vCPUs (AMD EPYC), summing to 5.3 min.", "r²SCAN single point with Berry-phase polarisation, 2 runs (8 atoms, 256 k-points, spin-polarised): 28 to 31 s each on 16 vCPUs (AMD EPYC).", "HSE06 single point (8 atoms, 32 k-points, spin-polarised): 19 s on 16 vCPUs (AMD EPYC).", "HSE06 DFPT permittivity and Born charges with their ground state (8 atoms, 32 k-points, 400-point k-mesh for the field's response in a reduced basis, 864-point k-mesh for the sum of the electric susceptibility, 18-point k-mesh for the exact exchange in that response, spin-polarised): 15 min on 32 vCPUs (AMD EPYC).", "PBEsol single point, 2 runs (8 atoms, spin-polarised): 9 s (64 k-points) and 13 s (294 k-points) on 4 vCPUs (AMD EPYC).", "PBEsol relaxation (8 atoms, 64 k-points, spin-polarised, 6 steps): 14 s on 4 vCPUs (AMD EPYC).", "PBEsol single point with band energies, 2 runs (8 atoms, 294 k-points, spin-polarised): 18 s (bands at 12 k-points) and 26 s (bands at 64 k-points) on 4 vCPUs (AMD EPYC).", "PBEsol DFPT Γ-point phonons, permittivity and Born charges with their ground state (8 atoms, 192 k-points, further k-points of its own for the field's response, spin-polarised): 75 s on 16 vCPUs (AMD EPYC).", "Together these used 9.4 vCPU-hours."]}}